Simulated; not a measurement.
{"formula": "C10H20Cl2N4Pd", "space_group": "P2_1/c", "property": "electric field gradients and quadrupole couplings", "method": {"name": "r²SCAN+rVV10", "program": "dft", "known_error": "In our tests on 74 crystals, 83 quadrupole couplings of various elements lay typically 10% from the measured ones, and within 25% four times in five, though small ones can be far off."}, "notes": ["The gradients are for atoms at rest. Vzz is the tensor's principal value of largest size. A coupling is the size of eQVzz/h, for the isotope's tabulated quadrupole moment Q (Stone, IAEA, INDC(NDS)-0833, 2021). A site's number counts its element's sites in the structure's order.", "Our tests had no ²H, and no ¹⁴N in a molecule. Where water or a CH₃, NH₃ or NH₄ group turns, a measured coupling is an average, and can be far smaller.", "The remaining notes are on the crystal's structure and ground state.", "In a crystal of molecules, the gap in r²SCAN+rVV10 was typically 35 to 45% narrower than by G₀W₀ in our tests."], "caution": "Some of these results are doubtful; see the notes after them.", "structure": {"cell": {"a": 7.761, "b": 8.443, "c": 11.653, "beta": 118.14}, "sites": [["N", "4e", 0.1492, 0.0949, 0.1808], ["N", "4e", 0.2711, 0.1777, 0.8115], ["H", "4e", 0.0647, 0.1121, 0.3845], ["H", "4e", 0.1312, 0.6108, 0.774], ["H", "4e", 0.1343, 0.1793, 0.6121], ["H", "4e", 0.2778, 0.0122, 0.4962], ["H", "4e", 0.2672, 0.5544, 0.3735], ["H", "4e", 0.2646, 0.5375, 0.2206], ["H", "4e", 0.2966, 0.1814, 0.9959], ["H", "4e", 0.3697, 0.5434, 0.8238], ["H", "4e", 0.4836, 0.0011, 0.8658], ["H", "4e", 0.4874, 0.2202, 0.4817], ["Pd", "2a", 0, 0, 0], ["C", "4e", 0.1836, 0.2465, 0.1977], ["C", "4e", 0.2209, 0.5043, 0.7974], ["C", "4e", 0.2163, 0.0859, 0.4089], ["C", "4e", 0.3244, 0.0121, 0.8182], ["C", "4e", 0.3292, 0.2397, 0.434], ["Cl", "4e", 0.2113, 0.7142, 0.5659]], "relaxed_in": "r²SCAN+rVV10", "starting_structure": "a measured one from the Crystallography Open Database"}, "values": {"sites": {"N1": {"Vzz_1e21_V_per_m2": 4.37, "asymmetry": 0.71, "isotope": "14N", "quadrupole_coupling_size_MHz": 2.16, "highest_NQR_line_MHz": 2.0}, "N2": {"Vzz_1e21_V_per_m2": -8.53, "asymmetry": 0.03, "isotope": "14N", "quadrupole_coupling_size_MHz": 4.22, "highest_NQR_line_MHz": 3.19}, "H1": {"Vzz_1e21_V_per_m2": 2.66, "asymmetry": 0.02, "isotope": "2H", "quadrupole_coupling_size_MHz": 0.184, "highest_NQR_line_MHz": 0.139}, "H2": {"Vzz_1e21_V_per_m2": 2.75, "asymmetry": 0.05, "isotope": "2H", "quadrupole_coupling_size_MHz": 0.19, "highest_NQR_line_MHz": 0.145}, "H3": {"Vzz_1e21_V_per_m2": 2.75, "asymmetry": 0.1, "isotope": "2H", "quadrupole_coupling_size_MHz": 0.19, "highest_NQR_line_MHz": 0.147}, "H4": {"Vzz_1e21_V_per_m2": 2.75, "asymmetry": 0.01, "isotope": "2H", "quadrupole_coupling_size_MHz": 0.19, "highest_NQR_line_MHz": 0.143}, "H5": {"Vzz_1e21_V_per_m2": 2.62, "asymmetry": 0.08, "isotope": "2H", "quadrupole_coupling_size_MHz": 0.181, "highest_NQR_line_MHz": 0.14}, "H6": {"Vzz_1e21_V_per_m2": 2.72, "asymmetry": 0.08, "isotope": "2H", "quadrupole_coupling_size_MHz": 0.188, "highest_NQR_line_MHz": 0.145}, "H7": {"Vzz_1e21_V_per_m2": 2.61, "asymmetry": 0.07, "isotope": "2H", "quadrupole_coupling_size_MHz": 0.18, "highest_NQR_line_MHz": 0.138}, "H8": {"Vzz_1e21_V_per_m2": 2.69, "asymmetry": 0.05, "isotope": "2H", "quadrupole_coupling_size_MHz": 0.186, "highest_NQR_line_MHz": 0.142}, "H9": {"Vzz_1e21_V_per_m2": 2.67, "asymmetry": 0.06, "isotope": "2H", "quadrupole_coupling_size_MHz": 0.185, "highest_NQR_line_MHz": 0.141}, "H10": {"Vzz_1e21_V_per_m2": 2.61, "asymmetry": 0.04, "isotope": "2H", "quadrupole_coupling_size_MHz": 0.181, "highest_NQR_line_MHz": 0.137}, "Pd": {"Vzz_1e21_V_per_m2": null}, "C1": {"Vzz_1e21_V_per_m2": 2.56, "asymmetry": 0.94}, "C2": {"Vzz_1e21_V_per_m2": 2.65, "asymmetry": 0.29}, "C3": {"Vzz_1e21_V_per_m2": -0.67, "asymmetry": 0.58}, "C4": {"Vzz_1e21_V_per_m2": 3.42, "asymmetry": 0.04}, "C5": {"Vzz_1e21_V_per_m2": 3.07, "asymmetry": 0.15}, "Cl": {"Vzz_1e21_V_per_m2": 17.9, "asymmetry": 0.19, "Vzz_axis": "towards a neighbouring Pd", "isotope": "35Cl", "quadrupole_coupling_size_MHz": 35.3, "highest_NQR_line_MHz": 17.8}}}, "ground_state": {"method": "r²SCAN+rVV10", "program": "dft", "energy_above_hull_meV_per_atom": 161, "magnetic_order": "none"}, "notes_on_the_results": {"notes": ["In 10²¹ V/m², Vzz comes out as −10.2 (asymmetry 0.34) at Pd. That isn't given as a value, since it's what is left of large parts that cancel, on which our codes have disagreed.", "By Löwdin's projections, Cl's p orbital along the axis of Vzz holds 1.66 electrons, and the two across it 1.95 each on average. These counts move charge from anions to cations, so they compare only between sites with like neighbours, and to about 0.03 electron. In our tests such counts followed large changes of a gradient, but not always those of about 10%.", "Where the asymmetry is near 1, Vzz's sign and axis say little."]}, "run_times": {"this_property": ["r²SCAN+rVV10 single point with electric field gradients (74 atoms, 60 k-points): 27 s on 16 vCPUs (Intel Xeon).", "r²SCAN+rVV10 single point (74 atoms, 60 k-points): 45 s on 16 vCPUs (Intel Xeon).", "Together these used 19 vCPU-minutes."]}}